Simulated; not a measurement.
{"formula": "PdCuGa5", "space_group": "C2/c", "property": "plasma frequency and Fermi velocity", "method": {"name": "r²SCAN", "program": "The DFT code and BoltzTraP2 26.3.1", "known_error": "In our tests on 28 metals, its plasma frequencies missed the measured ones by 13% in the median and were mostly too high, most of all in the magnets Fe and FeSn, at 1.7 and 2.6 times the measured."}, "notes": ["BoltzTraP2 interpolated the bands from 5207 irreducible k-points. The sums over the Fermi surface are at 300 K, without spin–orbit coupling. The plasma frequency is Drude's, unscreened. All electrons are taken to have one mean free path λ, which isn't calculated. Correlations that make electrons heavier are left out."], "structure": {"cell": {"a": 6.795, "b": 6.847, "c": 9.93, "beta": 91.25}, "sites": [["Pd", "4a", 0, 0, 0], ["Cu", "4e", 0, 0.4838, 0.25], ["Ga", "4e", 0, 0.1152, 0.25], ["Ga", "8f", 0.1356, 0.3804, 0.0348], ["Ga", "8f", 0.178, 0.2321, 0.653]], "relaxed_in": "r²SCAN", "starting_structure": "a calculated one from the Alexandria database"}, "values": {"plasma_frequency_eV": 4.26, "rms_fermi_velocity_1e5_m_per_s": 7.53, "resistivity_times_mean_free_path_1e-16_ohm_m2": 21.6, "lowest_plasma_frequency_eV": 4.13, "highest_plasma_frequency_eV": 4.43, "resistivity_times_mean_free_path_along_best_axis_1e-16_ohm_m2": 19.9, "resistivity_times_mean_free_path_along_worst_axis_1e-16_ohm_m2": 23.0}, "ground_state": {"method": "r²SCAN", "program": "dft", "energy_above_hull_meV_per_atom": 122, "magnetic_order": "none"}, "notes_on_the_results": {"notes": ["The plasma frequency is 4.43 eV along b, 4.21 at 7° from [101] and 4.13 at 27° from a, with a root mean square of 4.26. On their own k-mesh, these sums have 0.20 states per eV and atom at the Fermi level.", "The resistivity times λ is 19.9 × 10⁻¹⁶ Ω m² along b, 22.1 at 9° from [101] and 23.0 at 12° from [10−1], with a harmonic mean of 21.6."]}, "run_times": {"this_property": ["r²SCAN single point with band energies, 14 runs (14 atoms, 192 k-points): from 13 s (bands at 267 k-points) to 81 s (bands at 917 k-points) on 16 vCPUs, summing to 13 min.", "BoltzTraP2, band interpolation and Boltzmann transport, 4 runs (14 atoms, 5 bands): from 5 s (113 irreducible k-points) to 17 s (1,835 irreducible k-points) on 4 vCPUs (Intel Xeon), summing to 35 s.", "BoltzTraP2, band interpolation and Boltzmann transport (14 atoms, 6 bands, 5,207 irreducible k-points): 64 s on 32 vCPUs (Intel Xeon).", "Together these used 4.0 vCPU-hours."]}}